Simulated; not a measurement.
{"conductor": "Rh (fcc)", "boundary": "Σ11 (113)[1-10] symmetric tilt boundary", "disorientation_deg": 50.5, "guest": "C", "series": ["The resistance that guests add to the Σ11 (113)[1-10] symmetric tilt boundary of Rh (fcc)", "The resistance that C adds to conductors' grain boundaries"], "method": "Landauer transmission at zero bias between two semi-infinite perfect crystals, from plane-wave PAW DFT in our DFT code, in r²SCAN, PBEsol and LAK (the meta-GGA of Lebeda, Aschebrock and Kümmel), all on one structure. The junction's potential comes from a slab of 46 atoms, with about 15 Å or more of each crystal, k-points that span 38 Å or more, a Gaussian smearing of 0.1 eV and no search for lower electronic states. The program then solved that slab again with Fermi–Dirac occupations at 300 K, on k-points that it chose for an error of 1% in the resistance (450 inequivalent ones in r²SCAN, where the table of runs counts the first run's). Each crystal's potential comes from a bulk run of its own. The plane waves fade out smoothly around 450 eV in r²SCAN, 390 eV in PBEsol and 570 eV in LAK. The conductance per area, G, is averaged over the electrons' energies at 300 K, with the atoms at rest, and is summed over 1,222 inequivalent k-points in r²SCAN, which the program refined. With G₁ and G₂ the perfect crystals' ballistic conductances, the specific resistance is 1/G − (1/G₁ + 1/G₂)/2, a formula that takes the arriving electrons' directions to be randomised. 1 fΩ m² is 10⁻¹⁵ Ω m². Those sizes and methods are of the cell with 8.35 guests per nm². The clean boundary has the same cutoffs, in its own repeat.", "structure_found_by": "The clean boundary is flat, ordered and at 0 K. 3,020 trials on interatomic potentials, ranked by the learned potential PET-MAD, proposed its forms. r²SCAN relaxed the best in a periodic bicrystal, whose boundaries are about 14 Å apart, and this is the lowest that ended soundly, or the simplest that ties with it. It was then set between two perfect crystals at r²SCAN's lattice, which were held at the offset of that bicrystal's grains, and r²SCAN relaxed the 22 Å between them again, in a slab with about 7 Å or more of each. At 1.19 guests per nm², a learned potential proposed the guest's sites, r²SCAN relaxed 7 of them, and the lowest sound one was taken. Each denser cell starts from that site in a smaller repeat, with no new search, so it needn't be the lowest form at its coverage, and whether it would form wasn't calculated. Every cell was relaxed as a bicrystal with guests at one of its two boundaries, whose grains could part and slide, and then between perfect crystals as the clean one was. The guests are an ordered array, and not a random one. The dilute guest had no moment over 0.1 μB, so no cell has spin.", "tests": "On 15 ordered grain boundaries in 11 conductors, 25 Å of each crystal in the slab changed the resistance by at most 0.5%. Relaxing a region about 10 Å thicker around each of those boundaries changed its resistance by at most 2%. As a second code, SIESTA with TBtrans repeated 200 of our smaller ordered boundaries in PBEsol, on the same structures and by the same formula. Of those, 95 had a guest, and 183 were drawn at random. It gave no result on 2 more. Our DFT code's whole resistance differed from SIESTA's by a median 1.3%, and by at most 20%. In seven null tests, in which the guest was the host's own atom in a shaken supercell, the resistance came within 1.5% of the clean boundary's, and our margin for a real change is twice that. Without the refined run, what the guests add in the main method moved by a median 0.2% of the clean boundary's resistance, and by at most 3%, in 51 cells of 19 cases. A null test at copper's coherent twin was then 3.6% off, so without that run the margin is 7% at a boundary that reflects under a tenth.", "lab_check": "We found no usable measurement of what a known amount of an impurity adds to a boundary's resistance. On elemental metals' clean boundaries this method missed its lab check, as in earlier studies, since real polycrystals resisted up to several times as much.", "the_dilute_site": {"about": "In r²SCAN, PBEsol and RPBE, on r²SCAN's structures, scaled to each method's lattice, at a fixed length and at 0 K. A negative energy favours the boundary over the guest's lowest site in the bulk. In 20 tests, twice the area moved such an energy by about 0.04 eV on average (3 to 6% of the mean size), and by 0.2 eV at most. The lab check above isn't of these energies.", "sort": "an added atom", "distance_from_the_boundary's_plane_A": 0.0, "segregation_energy_eV": {"r²SCAN": -0.3, "PBEsol": -0.42, "RPBE": -0.23}}, "by_coverage": [{"guests_per_nm2": 1.19, "guests'_spacing_along_their_rows_and_between_those_A": [8.9, 9.4], "doubts": ["Some of these results are doubtful; see the notes after them."], "results": {"r²SCAN": {"specific_resistance_fOhm_m2": 0.208, "conductance_per_fOhm_m2": 1.584, "perfect_crystal's_ballistic_conductance_per_fOhm_m2": 2.36, "percent_of_channels_reflected": 32.9, "program's_estimate_of_the_k_sum's_error_in_the_conductance_percent": 0.8}, "PBEsol": {"specific_resistance_fOhm_m2": 0.213, "conductance_per_fOhm_m2": 1.564, "perfect_crystal's_ballistic_conductance_per_fOhm_m2": 2.35, "percent_of_channels_reflected": 33.4, "program's_estimate_of_the_k_sum's_error_in_the_conductance_percent": 0.8}, "LAK": {"specific_resistance_fOhm_m2": 0.202, "conductance_per_fOhm_m2": 1.608, "perfect_crystal's_ballistic_conductance_per_fOhm_m2": 2.38, "percent_of_channels_reflected": 32.4, "program's_estimate_of_the_k_sum's_error_in_the_conductance_percent": 0.7}}, "clean_boundary's_specific_resistance_fOhm_m2": {"r²SCAN": 0.194, "PBEsol": 0.201, "LAK": 0.186}, "added_resistance_fOhm_m2": {"r²SCAN": 0.014, "PBEsol": 0.012, "LAK": 0.016}, "added_as_percent_of_the_clean": {"r²SCAN": 7, "PBEsol": 6, "LAK": 8}, "agreement": "All 3 methods with a value have it raise the resistance, by 6% to 8%.", "in_r²SCAN": {"guest's_neighbours_within_1.25_times_its_shortest_bonds_A": {"Rh": [2.06, 2.06, 2.08, 2.08, 2.08, 2.08]}, "widening_over_the_clean_boundary_A": 0.05, "grains'_slide_from_the_start_A": 0.0, "largest_change_in_a_distance_under_3.5_A_from_the_start_A": 0.01, "guest's_Bader_charge_e": -0.6}, "notes_on_the_results": {"doubts": ["In PBEsol and LAK this cell or the clean one lacks the second, refined self-consistent run, so their difference is less sure."]}}, {"guests_per_nm2": 2.78, "guests'_spacing_along_their_rows_and_between_those_A": [6.0, 6.0], "results": {"r²SCAN": {"specific_resistance_fOhm_m2": 0.235, "conductance_per_fOhm_m2": 1.519, "perfect_crystal's_ballistic_conductance_per_fOhm_m2": 2.36, "percent_of_channels_reflected": 35.6, "program's_estimate_of_the_k_sum's_error_in_the_conductance_percent": 0.7}, "PBEsol": {"specific_resistance_fOhm_m2": 0.238, "conductance_per_fOhm_m2": 1.504, "perfect_crystal's_ballistic_conductance_per_fOhm_m2": 2.34, "percent_of_channels_reflected": 35.8, "program's_estimate_of_the_k_sum's_error_in_the_conductance_percent": 0.7}, "LAK": {"specific_resistance_fOhm_m2": 0.231, "conductance_per_fOhm_m2": 1.538, "perfect_crystal's_ballistic_conductance_per_fOhm_m2": 2.38, "percent_of_channels_reflected": 35.5, "program's_estimate_of_the_k_sum's_error_in_the_conductance_percent": 0.8}}, "clean_boundary's_specific_resistance_fOhm_m2": {"r²SCAN": 0.194, "PBEsol": 0.201, "LAK": 0.186}, "added_resistance_fOhm_m2": {"r²SCAN": 0.04, "PBEsol": 0.037, "LAK": 0.045}, "added_as_percent_of_the_clean": {"r²SCAN": 21, "PBEsol": 18, "LAK": 24}, "agreement": "All 3 methods with a value have it raise the resistance, by 18% to 24%.", "in_r²SCAN": {"guest's_neighbours_within_1.25_times_its_shortest_bonds_A": {"Rh": [2.06, 2.06, 2.08, 2.08, 2.08, 2.08]}, "widening_over_the_clean_boundary_A": 0.12, "grains'_slide_from_the_start_A": 0.0, "largest_change_in_a_distance_under_3.5_A_from_the_start_A": 0.08, "guest's_Bader_charge_e": -0.59}}, {"guests_per_nm2": 8.35, "guests'_spacing_along_their_rows_and_between_those_A": [2.7, 4.5], "results": {"r²SCAN": {"specific_resistance_fOhm_m2": 0.43, "conductance_per_fOhm_m2": 1.17, "perfect_crystal's_ballistic_conductance_per_fOhm_m2": 2.35, "percent_of_channels_reflected": 50.3, "program's_estimate_of_the_k_sum's_error_in_the_conductance_percent": 0.7}, "PBEsol": {"specific_resistance_fOhm_m2": 0.431, "conductance_per_fOhm_m2": 1.165, "perfect_crystal's_ballistic_conductance_per_fOhm_m2": 2.34, "percent_of_channels_reflected": 50.2, "program's_estimate_of_the_k_sum's_error_in_the_conductance_percent": 0.7}, "LAK": {"specific_resistance_fOhm_m2": 0.427, "conductance_per_fOhm_m2": 1.182, "perfect_crystal's_ballistic_conductance_per_fOhm_m2": 2.38, "percent_of_channels_reflected": 50.4, "program's_estimate_of_the_k_sum's_error_in_the_conductance_percent": 0.6}}, "clean_boundary's_specific_resistance_fOhm_m2": {"r²SCAN": 0.194, "PBEsol": 0.201, "LAK": 0.186}, "added_resistance_fOhm_m2": {"r²SCAN": 0.235, "PBEsol": 0.23, "LAK": 0.241}, "added_as_percent_of_the_clean": {"r²SCAN": 121, "PBEsol": 114, "LAK": 129}, "agreement": "All 3 methods with a value have it raise the resistance, by 114% to 129%.", "in_r²SCAN": {"guest's_neighbours_within_1.25_times_its_shortest_bonds_A": {"Rh": [2.05, 2.05, 2.08, 2.08, 2.08, 2.08]}, "widening_over_the_clean_boundary_A": 0.4, "grains'_slide_from_the_start_A": 0.0, "largest_change_in_a_distance_under_3.5_A_from_the_start_A": 0.22, "guest's_Bader_charge_e": -0.54}}], "the_boundary": {"about": "In r²SCAN, for the clean boundary in the periodic bicrystal. A bond joins atoms within 3.24 Å. An atom is disturbed if its neighbours lie, as a root mean square, over a tenth of the shortest bond from their places in either grain.", "lattice_constants_A": [3.801, 3.801, 3.801], "energy_J_m2": 0.515, "excess_volume_A3_per_A2": 0.12, "repeat's_area_A2": 12.0, "the_boundary's_plane_is": "a mirror", "disturbed_atoms_per_nm2": 25.0, "net_bonds_missing_per_nm2": 8.3, "shortest_distances_A": {"bicrystal": {"Rh–Rh": 2.53}, "bulk": {"Rh–Rh": 2.69}}}, "structure_at_8.35_guests_per_nm2": {"guest's_place_among_the_atoms_between_counted_from_0": 10, "repeat_in_the_plane_A": [[2.6874, 0.0, 0.0], [1.3437, 4.4566, 0.0]], "lower_crystal": {"fills_the_heights_below_A": 2.925, "vectors_A": [[-2.6874, 0.0, 0.0], [1.3437, -4.4566, 0.0], [1.3437, -2.0257, 1.1459]], "atoms_A": [["Rh", 1.342, 0.016, 6.936]]}, "atoms_between_A": [["Rh", 1.342, 1.637, 3.508], ["Rh", 1.342, 4.069, 4.643], ["Rh", 2.686, 2.045, 5.796], ["Rh", 1.342, 0.022, 6.946], ["Rh", 1.342, 2.45, 8.071], ["Rh", 2.686, 0.414, 9.237], ["Rh", 2.686, 2.85, 10.359], ["Rh", 1.342, 0.859, 11.489], ["Rh", 1.342, 3.218, 12.708], ["Rh", 2.686, 1.118, 14.072], ["C", 2.687, 4.025, 14.072], ["Rh", 1.344, 3.219, 15.437], ["Rh", 1.343, 0.86, 16.655], ["Rh", 2.687, 2.85, 17.785], ["Rh", 2.687, 0.414, 18.907], ["Rh", 1.343, 2.451, 20.073], ["Rh", 1.343, 0.023, 21.199], ["Rh", 2.687, 2.045, 22.348], ["Rh", 1.343, 4.07, 23.501], ["Rh", 1.343, 1.638, 24.637]], "upper_crystal": {"fills_the_heights_above_A": 25.219, "vectors_A": [[2.6874, 0.0, 0.0], [-1.3437, 4.4566, 0.0], [-1.3437, 2.0257, 1.1459]], "atoms_A": [["Rh", 1.344, 0.017, 21.209]]}}, "run_times": ["r²SCAN relaxation between two leads, in our DFT code, 2 runs (31 to 32 atoms): 23 to 61 s each on 16 vCPUs (AMD EPYC).", "r²SCAN relaxation of a bicrystal and its third vector, in our DFT code, 2 runs (168 to 169 atoms): 12 to 19 s each on one H200.", "r²SCAN relaxation between two leads, in our DFT code, 2 runs (94 to 218 atoms): 13 to 27 s each on one H200.", "r²SCAN transmission in our DFT code, 3 runs (45 to 316 atoms): 67 to 5,161 s each on one H200.", "transmission in our DFT code, with no result as it passed its time limit, 2 runs: 7,204 s each on one H200.", "PBEsol transmission in our DFT code, in which at least one calculation stopped for want of memory (316 atoms): 1,284 s on 32 vCPUs (AMD EPYC).", "PBEsol transmission in our DFT code, 2 runs (136 to 316 atoms): 335 to 441 s each on one H200.", "LAK transmission in our DFT code, in which at least one calculation stopped for want of memory: 189 s on 32 vCPUs (AMD EPYC).", "LAK transmission in our DFT code, 2 runs (136 to 316 atoms): 599 to 709 s each on one H200.", "PBEsol transmission in our DFT code, 2 runs (45 to 46 atoms): 414 to 1,201 s each on 32 vCPUs (AMD EPYC).", "LAK transmission in our DFT code, 2 runs (45 to 46 atoms): 806 to 8,216 s each on 32 vCPUs (AMD EPYC).", "r²SCAN relaxation of a bicrystal and its third vector, in our DFT code, 4 runs (24 to 73 atoms): 20 to 123 s each on 16 vCPUs (AMD EPYC).", "r²SCAN transmission in our DFT code (46 atoms): 3,140 s on 32 vCPUs (AMD EPYC)."]}